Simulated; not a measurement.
{"formula": "K2PdCl2F4", "space_group": "I4/mmm", "property": "refractive index and optical absorption", "method": {"name": "r²SCAN by independent particles, moved to HSE06's gap, without excitons, local fields, phonons or spin–orbit coupling", "program": "dft", "known_error": "In our tests on 54 crystals with direct gaps over 1.2 eV, it missed the refractive index measured below the gap by 3% on average, while Abbe numbers were about a quarter too high, and absorption near the edge was often only half the measured."}, "notes": ["If this gap lies between the filled and the empty d levels of Pd, excitations within that shell can absorb light far below it.", "The onsets share the error of HSE06's gap. We have no test on such crystals, and in our tests on nine compounds of Pd, Pt or Ir without moments, none an oxide, fluoride or chloride, HSE06 missed the measured gap by 0.3 eV on average, either way.", "Coordinates of k are in the reciprocal axes of the conventional cell.", "The remaining notes are on the crystal's structure and ground state.", "In our tests on compounds of Rh, Ir, Pd, Pt or Au with oxygen or a halogen, the gap in r²SCAN was typically 30 to 50% narrower than HSE06's, which may itself be too wide."], "caution": "Some of these results are doubtful; see the notes after them.", "values": {"refractive_index_at_long_wavelengths": 1.82, "electronic_permittivity": 3.31, "refractive_index_at_589_nm": 1.9, "refractive_index_at_589_nm_by_polarisation": {"across c": 1.75, "along c": 2.18}, "birefringence_at_long_wavelengths": 0.327, "birefringence_at_589_nm": 0.426, "abbe_number": 12, "onset_of_direct_absorption_at_1_per_μm_eV": 3.5, "onset_above_band_gap_eV": 0.63, "onset_of_direct_absorption_at_10_per_μm_eV": 3.94, "direct_absorption_at_589_nm_per_μm": 0, "efficiency_of_an_ideal_solar_cell_0.5_μm_thick_by_direct_absorption_percent": 1.5}, "structure": {"cell": {"a": 6.454, "c": 8.139}, "sites": [["K", "4d", 0, 0.5, 0.25], ["Pd", "2a", 0, 0, 0], ["Cl", "4e", 0, 0, 0.2824], ["F", "8h", 0.2113, 0.2113, 0]], "relaxed_in": "r²SCAN", "starting_structure": "a calculated one from the Alexandria database"}, "ground_state": {"method": "r²SCAN", "program": "dft", "energy_above_hull_meV_per_atom": 34, "magnetic_order": "none"}, "notes_on_the_results": {"notes": ["Every transition is moved up by 1.17 eV, which makes the least direct gap 2.86 eV, as in HSE06. That is also its band gap.", "The transition across r²SCAN's least direct gap, at the zone-boundary point k = (0, 0, 1), is forbidden or nearly so: its Kane energy 2|p|²/m is under 0.01 eV. The first transition at that point whose mean Kane energy is 1 eV or more lies 1.12 eV higher.", "Direct absorption that is under 1 per μm, but can still matter in a thick piece, begins at the least direct gap of 2.86 eV.", "Some polarisation reaches 1 per μm at 3.41 eV, and at 3.59 eV all of them do, a spread of 0.18 eV. By axis, it is first reached at 3.59 eV across c and 3.41 eV along c. In between, the strongest absorption falls back to 1.3 per μm, at 3.58 eV.", "Up to 10 eV, the mean ε₂, smoothed by 0.1 eV, has peaks of 6.9 at 4.2 eV, 3.2 at 6.2 eV and 6.3 at 7.1 eV.", "Sunlight (AM1.5G) offers 2.7 mA/cm² above the band gap of 2.86 eV, of which a film 500 nm thick on a mirror, with no reflection at its front, absorbs 0.6. With only the radiative loss of a perfect absorber with that gap, a film's efficiency would be 1.5%.", "Spin–orbit coupling, which is left out, narrows the band gap by 0.06 eV, and may move the onsets by as much."]}, "run_times": {"this_property": ["HSE06 single point with band energies (9 atoms, 75 k-points, bands at 4 k-points): 15 s on 16 vCPUs (Intel Xeon).", "r²SCAN single point with independent-particle optics (9 atoms, 5×5×5 k-mesh, 78 bands, k·p interpolation between the k-points): 31 s on 4 vCPUs (Intel Xeon).", "r²SCAN single point with independent-particle optics (9 atoms, 5×5×5 k-mesh, 1 k-point for the optics, 20 empty bands): 8 s on 4 vCPUs (Intel Xeon).", "Together these used 6.6 vCPU-minutes."]}}